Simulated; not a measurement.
{"property": "energy of a planar fault in a random alloy", "host": "GaN", "host_structure": "wurtzite", "alloy": "none", "fault": "I2 stacking fault on (0 0 0 1)", "series": ["The I2 stacking fault on (0 0 0 1) in wurtzite Ga(1−x)Al(x)N", "The I2 stacking fault on (0 0 0 1) in wurtzite Ga(1−x)In(x)N"], "definition": "The energy is the excess over the same cell before it slips, for each unit of area. This is a pure end of the alloys' series, in their cell and settings, which are less converged than those of a pure crystal's own record.", "method": "r²SCAN in our DFT code, with plane waves and PAW, in a leaning periodic cell of 144 atoms with no vacuum, and one fault in its 16 Å. Its volume and c/a and atoms were relaxed. After each slip the atoms and the cell's height relaxed again. The plane waves faded out smoothly about a cutoff of 510 eV, with Gaussian smearing of 0.02 eV, and energies are taken to zero width. It was relaxed on 2×2×1 k-points, and its energy is on 3×3×2. Our DFT code's search for lower electronic states ran on each final structure, and included magnetic ones. HSE06 and PBEsol repeated it as single points on r²SCAN's structures, at 480 and 480 eV. The structures were scaled by 1.000 for PBEsol, which brings the pure host to that functional's own volume. HSE06 took the coarser mesh, and its energies add r²SCAN's change from that to the finer one. As one of a random few per cent, r²SCAN's single points were repeated in VASP 6.6.1, at 520 eV and from our DFT code's moments, on the coarser mesh and with our DFT code's change to the finer one added. There is no spin–orbit coupling, and no vibration or temperature.", "known_errors": "The changes from the pure host missed their check against six measured alloys, of Cu, Ag, Ni and Ge. All fell, as measured, but five fell too far, and the median error was 91% (19 mJ/m²). In Cu that can take the energy below zero, where the measured ones stay positive. The one semiconductor was GeSi, whose measured change is within its own error. Real alloys needn't be random. Denser k-meshes moved three metallic alloys' energies by about 2 mJ/m² or less, which is up to a third of a small one. Six pure metals in this short cell were within 3 mJ/m² of their own records, which is 16% for Ag. Dilute cells from different seeds can be alike, and then understate the error.", "fault_energy_mJ_per_m2": {"r2SCAN": 51.5, "HSE06": 69.3, "PBEsol": 42.5, "r2SCAN in VASP": 46.3}, "agreement": "The methods agree on the sign. They span 26.8, or 51% of their mean size.", "at_the_fault_r2SCAN": {"on_the_coarser_mesh_mJ_per_m2": 58.8, "expansion_along_the_normal_ang": 0.011, "bonds_across_a_plane": {"Ga–N": {"count": 36.0, "mean_ang": 1.947}}}, "before_the_slip_r2SCAN": {"a_ang": 3.184, "c_ang": 5.184, "a_over_the_host's": 1.0, "bonds_in_the_cell": {"Ga–N": {"count": 288.0, "mean_ang": 1.948}}, "mean_bader_charges_e": {"Ga": 1.67, "N": -1.67}, "cell_ang": [[9.551, -5.514, 0.0], [0.0, 11.029, 0.0], [0.0, 0.0, 15.553]], "atoms_ang": ["Ga 1.592 0.919 0.319", "Ga 3.184 3.676 0.319", "Ga 4.776 0.919 0.319", "Ga 6.367 3.676 0.319", "Ga 7.959 0.919 0.319", "Ga 0.000 9.190 0.319", "Ga 1.592 6.433 0.319", "Ga 3.184 -1.838 0.319", "Ga 4.776 6.433 0.319", "Ga 6.367 -1.838 0.319", "Ga 7.959 -4.595 0.319", "Ga 0.000 3.676 0.319", "N 1.592 0.919 2.273", "N 3.184 3.676 2.273", "N 4.776 0.919 2.273", "N 6.367 3.676 2.273", "N 7.959 0.919 2.273", "N 0.000 9.190 2.273", "N 1.592 6.433 2.273", "N 3.184 -1.838 2.273", "N 4.776 6.433 2.273", "N 6.367 -1.838 2.273", "N 7.959 -4.595 2.273", "N 0.000 3.676 2.273", "Ga 3.184 1.838 2.911", "Ga 4.776 4.595 2.911", "Ga 6.367 1.838 2.911", "Ga 7.959 4.595 2.911", "Ga 0.000 7.352 2.911", "Ga 1.592 -0.919 2.911", "Ga 3.184 7.352 2.911", "Ga 4.776 -0.919 2.911", "Ga 6.367 -3.676 2.911", "Ga 7.959 -0.919 2.911", "Ga 0.000 1.838 2.911", "Ga 1.592 4.595 2.911", "N 3.184 1.838 4.865", "N 4.776 4.595 4.865", "N 6.367 1.838 4.865", "N 7.959 4.595 4.865", "N 0.000 7.352 4.865", "N 1.592 -0.919 4.865", "N 3.184 7.352 4.865", "N 4.776 -0.919 4.865", "N 6.367 -3.676 4.865", "N 7.959 -0.919 4.865", "N 0.000 1.838 4.865", "N 1.592 4.595 4.865", "Ga 1.592 0.919 5.504", "Ga 3.184 3.676 5.504", "Ga 4.776 0.919 5.504", "Ga 6.367 3.676 5.504", "Ga 7.959 0.919 5.504", "Ga 0.000 9.190 5.504", "Ga 1.592 6.433 5.504", "Ga 3.184 -1.838 5.504", "Ga 4.776 6.433 5.504", "Ga 6.367 -1.838 5.504", "Ga 7.959 -4.595 5.504", "Ga 0.000 3.676 5.504", "N 1.592 0.919 7.457", "N 3.184 3.676 7.457", "N 4.776 0.919 7.457", "N 6.367 3.676 7.457", "N 7.959 0.919 7.457", "N 0.000 9.190 7.457", "N 1.592 6.433 7.457", "N 3.184 -1.838 7.457", "N 4.776 6.433 7.457", "N 6.367 -1.838 7.457", "N 7.959 -4.595 7.457", "N 0.000 3.676 7.457", "Ga 3.184 1.838 8.096", "Ga 4.776 4.595 8.096", "Ga 6.367 1.838 8.096", "Ga 7.959 4.595 8.096", "Ga 0.000 7.352 8.096", "Ga 1.592 -0.919 8.096", "Ga 3.184 7.352 8.096", "Ga 4.776 -0.919 8.096", "Ga 6.367 -3.676 8.096", "Ga 7.959 -0.919 8.096", "Ga 0.000 1.838 8.096", "Ga 1.592 4.595 8.096", "N 3.184 1.838 10.049", "N 4.776 4.595 10.049", "N 6.367 1.838 10.049", "N 7.959 4.595 10.049", "N 0.000 7.352 10.049", "N 1.592 -0.919 10.049", "N 3.184 7.352 10.049", "N 4.776 -0.919 10.049", "N 6.367 -3.676 10.049", "N 7.959 -0.919 10.049", "N 0.000 1.838 10.049", "N 1.592 4.595 10.049", "Ga 1.592 0.919 10.688", "Ga 3.184 3.676 10.688", "Ga 4.776 0.919 10.688", "Ga 6.367 3.676 10.688", "Ga 7.959 0.919 10.688", "Ga 0.000 9.190 10.688", "Ga 1.592 6.433 10.688", "Ga 3.184 -1.838 10.688", "Ga 4.776 6.433 10.688", "Ga 6.367 -1.838 10.688", "Ga 7.959 -4.595 10.688", "Ga 0.000 3.676 10.688", "N 1.592 0.919 12.641", "N 3.184 3.676 12.641", "N 4.776 0.919 12.641", "N 6.367 3.676 12.641", "N 7.959 0.919 12.641", "N 0.000 9.190 12.641", "N 1.592 6.433 12.641", "N 3.184 -1.838 12.641", "N 4.776 6.433 12.641", "N 6.367 -1.838 12.641", "N 7.959 -4.595 12.641", "N 0.000 3.676 12.641", "Ga 3.184 1.838 13.280", "Ga 4.776 4.595 13.280", "Ga 6.367 1.838 13.280", "Ga 7.959 4.595 13.280", "Ga 0.000 7.352 13.280", "Ga 1.592 -0.919 13.280", "Ga 3.184 7.352 13.280", "Ga 4.776 -0.919 13.280", "Ga 6.367 -3.676 13.280", "Ga 7.959 -0.919 13.280", "Ga 0.000 1.838 13.280", "Ga 1.592 4.595 13.280", "N 3.184 1.838 15.233", "N 4.776 4.595 15.233", "N 6.367 1.838 15.233", "N 7.959 4.595 15.233", "N 0.000 7.352 15.233", "N 1.592 -0.919 15.233", "N 3.184 7.352 15.233", "N 4.776 -0.919 15.233", "N 6.367 -3.676 15.233", "N 7.959 -0.919 15.233", "N 0.000 1.838 15.233", "N 1.592 4.595 15.233"]}, "run_times": ["r²SCAN relaxation of the perfect crystal, in our DFT code (4 atoms): 12 s on 8 vCPUs (AMD EPYC).", "r²SCAN relaxation and single point of the perfect alloy, in our DFT code (144 atoms): 92 s on 16 vCPUs (AMD EPYC).", "r²SCAN relaxation and single point of the alloy, slipped on one plane, in our DFT code (144 atoms): 136 s on 16 vCPUs (AMD EPYC).", "HSE06 single points on r²SCAN's structures, in our DFT code (144 atoms): 31 s on one H200.", "PBEsol search for the perfect crystal's volume, in our DFT code (4 atoms): 4 s on 8 vCPUs (AMD EPYC).", "PBEsol single points on r²SCAN's structures, in our DFT code, 2 runs (144 atoms): 39 to 45 s each on 16 vCPUs (AMD EPYC)."]}